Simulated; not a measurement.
{"formula": "Na4O(CO3)", "space_group": "P1", "property": "effective masses", "method": {"name": "r²SCAN without spin–orbit coupling or phonons, as the bare bands' conductivity masses, averaged over each edge's carriers at 300 K", "program": "The DFT code and BoltzTraP2 26.3.1", "known_error": "In our tests against HSE06 with spin–orbit coupling, r²SCAN's mean masses were 8% off for the electrons of 12 semiconductors and 13% off for the holes of nine, which were mostly too light."}, "notes": ["A carrier's mass is the harmonic mean over directions.", "The distance to the next band is the least at one k-point, among the states within 0.1 eV of the edge.", "Values are capped at 50 mₑ. A heavier mass is only rough, and the interpolation's noise can make it far too light.", "Coordinates of k are in the reciprocal axes of the conventional cell.", "The remaining notes are on the crystal's structure and ground state.", "The gap in r²SCAN is typically 20 to 30% too narrow, by our tests."], "caution": "The crystal's structure or ground state is in some doubt; see the notes after the results.", "values": {"electron_mass_mₑ": 0.57, "electron_masses_by_direction_mₑ": {"at 4° from b": 0.51, "at 9° from [101]": 0.55, "at 23° from the normal to the bc plane": 0.69}, "electron_density_of_states_mass_mₑ": 0.57, "effective_density_of_conduction_states_at_300_K_per_cm3": 1.1e+19, "conduction_bottom_at": "Γ", "distance_to_the_next_conduction_band_eV": 2.24, "hole_mass_mₑ": 3.0, "hole_masses_by_direction_mₑ": {"along a": 0.99, "along [01−1]": "over 50", "at 13° from [1−1−1]": "over 50"}, "hole_density_of_states_mass_mₑ": 14, "effective_density_of_valence_states_at_300_K_per_cm3": 1.3e+21, "valence_top_at": "zone-boundary point k = (0, 0.5, 0.5)", "distance_to_the_next_valence_band_eV": 0.41}, "structure": {"cell": {"a": 3.602, "b": 5.579, "c": 6.472, "alpha": 88.29, "beta": 81.78, "gamma": 79.68}, "sites": [["Na", "1a", 0, 0, 0], ["Na", "1a", 0.118, 0.3521, 0.376], ["Na", "1a", 0.4561, 0.425, 0.7805], ["Na", "1a", 0.631, -0.027, 0.5773], ["C", "1a", 0.4517, 0.7372, 0.248], ["O", "1a", 0.0395, 0.1863, 0.6996], ["O", "1a", 0.5363, 0.6225, 0.4161], ["O", "1a", 0.4622, -0.0311, 0.2293], ["O", "1a", 0.3495, 0.6248, 0.1009]], "relaxed_in": "r²SCAN", "starting_structure": "a calculated one from the Alexandria database"}, "ground_state": {"method": "r²SCAN", "program": "dft", "energy_above_hull_meV_per_atom": 50, "magnetic_order": "none"}, "notes_on_the_results": {"notes": ["The valence band comes within 0.02 eV of its top at Γ too.", "Holes, whose edge lies at the zone-boundary point k = (0, 0.5, 0.5): 0.99 mₑ along a, 4900 along [01−1] and 7800 at 13° from [1−1−1], with a harmonic mean of 2.97. Their band comes within 0.02 eV of that edge at Γ, where the gap counts as direct. Their density-of-states mass, with all bands and valleys, is 13.6 mₑ. At the edge's own wavevector, the next band lies 0.59 eV lower. Among the states within 0.1 eV of the edge, that vertical distance falls to about 0.41 eV.", "The remaining notes are on the crystal's structure and ground state.", "The crystal's relaxation moved far from the starting structure."]}, "run_times": {"this_property": ["r²SCAN single point with band energies, 5 runs (9 atoms, 72 k-points): from 7 s (bands at 218 k-points) to 8 s (bands at 320 k-points) on 16 vCPUs (Intel Xeon), summing to 38 s.", "r²SCAN single point with band energies (9 atoms, 72 k-points, bands at 1 k-point): 10 s on 4 vCPUs (Intel Xeon).", "BoltzTraP2, band interpolation and Boltzmann transport (9 atoms, 3 bands, 754 irreducible k-points): 15 s on 4 vCPUs (Intel Xeon).", "Together these used 12 vCPU-minutes."]}}